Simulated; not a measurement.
{"formula": "SiPI", "space_group": "Pca2_1", "property": "refractive index and optical absorption", "method": {"name": "r²SCAN+rVV10 by independent particles, moved to HSE06's gap, without excitons, local fields, phonons or spin–orbit coupling", "program": "dft", "known_error": "In our tests on 54 crystals with direct gaps over 1.2 eV, it missed the refractive index measured below the gap by 3% on average, while Abbe numbers were about a quarter too high, and absorption near the edge was often only half the measured."}, "notes": ["Local fields would lower the index and the absorption most for light polarised perpendicular to its layers. In our tests on four layered semiconductors, that index less the one within the layers was 0.2 to 0.6 too high, so a large birefringence may be half the real one, and a small one many times too small or of the wrong sign. If p, d or f levels of I form a band edge, spin–orbit coupling mixes them, which can brighten a weak or forbidden transition, though not one that parity forbids.", "The onsets share the error of HSE06's gap. In our tests on 150 semiconductors to which it gave 1 to 4 eV, HSE06 missed the measured gap by 0.3 eV on average, and was up to about 1 eV too narrow in ionic ones.", "The remaining notes are on the crystal's structure and ground state.", "The gap in r²SCAN+rVV10 is typically 20 to 30% too narrow, by our tests.", "With spin–orbit coupling a gap in r²SCAN+rVV10 is usually too narrow, so it needn't be nearer the real one than the gap without."], "caution": "Some of these results are doubtful; see the notes after them.", "values": {"refractive_index_at_long_wavelengths": 2.54, "electronic_permittivity": 6.46, "refractive_index_at_589_nm": 2.73, "refractive_index_at_589_nm_by_polarisation": {"along a": 2.63, "along b": 2.8, "along c": 2.76}, "birefringence_at_long_wavelengths": 0.145, "birefringence_at_589_nm": 0.161, "abbe_number": 10, "onset_of_direct_absorption_at_1_per_μm_eV": 3.16, "onset_above_band_gap_eV": 0.28, "onset_of_direct_absorption_at_10_per_μm_eV": 3.29, "direct_absorption_at_589_nm_per_μm": 0, "efficiency_of_an_ideal_solar_cell_0.5_μm_thick_by_direct_absorption_percent": 2.7}, "structure": {"cell": {"a": 6.322, "b": 9.075, "c": 5.955}, "sites": [["Si", "4a", 0.0954, 0.0999, 0], ["P", "4a", 0.0668, 0.1049, 0.3801], ["I", "4a", 0.0233, 0.652, 0.3877]], "relaxed_in": "r²SCAN+rVV10", "starting_structure": "a calculated one from the Alexandria database"}, "ground_state": {"method": "r²SCAN+rVV10", "program": "dft", "energy_above_hull_meV_per_atom": 22, "magnetic_order": "none"}, "notes_on_the_results": {"notes": ["Every transition is moved up by 0.56 eV, which makes the least direct gap 3.14 eV, as in HSE06. The band gap in HSE06 is 2.88 eV, and without phonons nothing is absorbed between the two.", "The transition across r²SCAN+rVV10's least direct gap, at Γ, is forbidden or nearly so: its Kane energy 2|p|²/m is under 0.01 eV. The first transition at that point whose mean Kane energy is 1 eV or more lies 1.06 eV higher.", "The polarisations' onsets lie close together: their spread, from where one reaches 1 per μm to where all do, is 0.02 eV.", "Up to 10 eV, the mean ε₂, smoothed by 0.1 eV, has peaks of 10 at 5.0 eV and 11 at 6.3 eV.", "Sunlight (AM1.5G) offers 2.5 mA/cm² above the band gap of 2.88 eV, of which a film 500 nm thick on a mirror, with no reflection at its front, absorbs 1.2 by direct transitions. With only the radiative loss of a perfect absorber with that gap, a film's efficiency would be 2.7%.", "Spin–orbit coupling, which is left out, narrows the least direct gap by 0.23 eV, and may move the onsets by as much."]}, "run_times": {"this_property": ["HSE06 single point with band energies (12 atoms, 36 k-points, bands at 11 k-points): 41 s on 16 vCPUs (Intel Xeon).", "r²SCAN+rVV10 single point with independent-particle optics (12 atoms, 75 k-points, 113 bands, k·p interpolation between the k-points): 90 s on 4 vCPUs (Intel Xeon).", "r²SCAN+rVV10 single point with independent-particle optics (12 atoms, 75 k-points, 1 k-point for the optics, 26 empty bands): 52 s on 4 vCPUs (Intel Xeon).", "Together these used 20 vCPU-minutes."]}}